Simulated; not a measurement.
{"formula": "PdAs2", "space_group": "C2/c", "property": "lattice thermal conductivity", "of": {"temperature_K": 300}, "method": {"name": "the phonons' Boltzmann equation with three-phonon, four-phonon and isotope scattering, and wave-like tunnelling between branches, on forces from r²SCAN", "program": "The DFT code, phono3py 4.13 and FourPhonon 1.3, with our own scripts for the force constants", "known_error": "In our test of r²SCAN near 300 K on 44 crystals that are bonded in three dimensions, it lay typically 13% above single crystals' measured values and 50% above polycrystals', and one in ten was off by a factor of 2."}, "notes": ["The conductivity is a mean over directions, for the perfect lattice as it is at 0 K, whether or not that survives to this temperature.", "The force constants were fitted to the forces in 244 randomly displaced supercells, with Born charges found by perturbation theory with r²SCAN.", "The strongest bonds set the cubic forces' share, which says little of a loosely held atom.", "The carriers' medians are weighted by the heat that each mode carries, and that of the free path needn't be the product of the other two. These medians follow whichever modes still carry the heat, so more scattering can raise them.", "The carriers' speed along a direction is only its part that way, and the figures that name no direction are of the mean.", "Branches are counted from the lowest at each wavevector.", "The phonons' mesh has 2,178 wavevectors, and a listed mode's share of the heat is that of all its equivalent wavevectors together. The modes nearest Γ also stand for the longer waves that the mesh misses, so their shares, and those of the lowest frequencies, depend on the mesh.", "The grains' walls are taken to scatter every phonon. The values by axis within one grain include tunnelling.", "Wavevectors q are in the reciprocal axes of the conventional cell."], "caution": "The crystal's structure or ground state is in some doubt; see the notes after the results.", "structure": {"cell": {"a": 7.159, "b": 6.207, "c": 6.223, "beta": 120.17}, "sites": [["Pd", "4c", 0.25, 0.25, 0], ["As", "8f", 0.1958, 0.1154, 0.3337]], "relaxed_in": "r²SCAN", "starting_structure": "a calculated one from the Alexandria database"}, "values": {"conductivity_W_per_m_K": 21, "conductivity_by_axis_W_per_m_K": {"a": 16, "b": 25, "c": 29}, "principal_conductivities_W_per_m_K": [11, 25, 29], "isotopically_pure_conductivity_W_per_m_K": 22, "conductivity_in_100_nm_grains_W_per_m_K": 9.8, "conductivity_by_axis_within_one_100_nm_grain_W_per_m_K": {"a": 6.6, "b": 12, "c": 14}, "frequency_below_which_heat_is_carried_in_100_nm_grains_cm-1": {"50%": 78, "90%": 173}, "percent_of_heat_by_the_lowest_three_branches_in_100_nm_grains": 59, "lattice_thermal_diffusivity_mm2_per_s": 11, "isochoric_heat_capacity_MJ_per_m3_K": 1.94, "heat_carriers": {"median_free_path_nm": 130, "median_speed_km_per_s": 2.4, "median_lifetime_ps": 49, "percent_of_heat_capacity_that_carries_half_the_heat": 1.5}, "heat_carriers_along_the_best_direction": {"median_speed_km_per_s": 2.0, "median_lifetime_ps": 39, "percent_of_heat_capacity_that_carries_half_the_heat": 1.1}, "heat_carriers_along_the_worst_direction": {"median_speed_km_per_s": 1.5, "median_lifetime_ps": 98, "percent_of_heat_capacity_that_carries_half_the_heat": 0.38}, "frequency_below_which_heat_is_carried_cm-1": {"50%": 51, "90%": 133}, "percent_of_heat_by_frequency_cm-1": {"0 to 20": 10, "20 to 40": 27, "40 to 60": 22, "60 to 80": 14, "80 to 100": 9, "100 to 120": 5, "120 to 140": 3, "140 to 160": 3, "160 to 180": 2, "over 180": 4}, "percent_of_heat_by_branch": {"1": 28, "2": 29, "3": 21, "4": 6, "5": 3, "6": 2, "7 to 18": 11}, "modes_that_carry_the_most_heat": [{"branch": 3, "at": "q = (1/9, 1/11, 0)", "equivalent_wavevectors": 4, "frequency_cm-1": 33, "speed_km_per_s": 5.2, "lifetime_ps": 130, "percent_of_heat": 1.7}, {"branch": 2, "at": "q = (0, 1/11, 1/11)", "equivalent_wavevectors": 4, "frequency_cm-1": 25, "speed_km_per_s": 3.5, "lifetime_ps": 300, "percent_of_heat": 1.6}, {"branch": 2, "at": "q = (1/9, 1/11, −1/11)", "equivalent_wavevectors": 4, "frequency_cm-1": 26, "speed_km_per_s": 3.5, "lifetime_ps": 260, "percent_of_heat": 1.5}, {"branch": 3, "at": "q = (0, 1/11, 0)", "equivalent_wavevectors": 2, "frequency_cm-1": 29, "speed_km_per_s": 5.9, "lifetime_ps": 170, "percent_of_heat": 1.4}, {"branch": 3, "at": "q = (0, 0, 1/11)", "equivalent_wavevectors": 2, "frequency_cm-1": 30, "speed_km_per_s": 6.0, "lifetime_ps": 150, "percent_of_heat": 1.4}, {"branch": 2, "at": "q = (1/9, 0, 0)", "equivalent_wavevectors": 2, "frequency_cm-1": 11, "speed_km_per_s": 2.4, "lifetime_ps": 780, "percent_of_heat": 1.3}, {"branch": 1, "at": "q = (1/9, 0, −1/11)", "equivalent_wavevectors": 2, "frequency_cm-1": 12, "speed_km_per_s": 2.4, "lifetime_ps": 760, "percent_of_heat": 1.2}, {"branch": 3, "at": "q = (0, 1/11, 1/11)", "equivalent_wavevectors": 4, "frequency_cm-1": 42, "speed_km_per_s": 5.8, "lifetime_ps": 73, "percent_of_heat": 1.1}], "heat_capacity_weighted_anharmonic_linewidth_percent_of_frequency": 0.43, "cubic_forces_at_classical_thermal_displacements_percent_of_harmonic": 15, "four_phonon_percent_of_heat_carrying_phonons_scattering": 11, "tunnelling_percent_of_conductivity": 0}, "ground_state": {"method": "r²SCAN", "program": "dft", "energy_above_hull_meV_per_atom": 14, "magnetic_order": "none"}, "notes_on_the_results": {"notes": ["The direction of the lowest principal value lies 1° from the normal to b and c.", "The conductivity would be 15% higher without four-phonon scattering, and 1% lower in the relaxation-time approximation.", "Our own correction for the longest sound waves, which phono3py's mesh samples poorly, gives 9% of the conductivity.", "By the fitted force constants, the lowest optical mode at Γ is 81 cm⁻¹, with 95% of its kinetic energy on Pd; and the lowest mode of the waves that double the cell, at the zone-boundary point q = (1, 0, 0), is 46 cm⁻¹, moving the atoms mostly along b, with 53% of its kinetic energy on Pd and 47% on As. A mode can be low because its atoms are heavy, so these shares needn't show which atom is held most loosely.", "A separate calculation of its harmonic spectrum, by frozen waves, found no imaginary mode at its own wavevectors.", "The remaining notes are on the crystal's structure and ground state.", "The crystal lies 14 meV per atom above another structure of this formula, a measured one (COD 9012346) in space group Pa-3.", "At its size, the gap in r²SCAN is typically 20 to 40% too narrow, by our tests, and can be under half the real one."]}, "run_times": {"this_property": ["Drawing of randomly displaced supercells: 1 s on 4 vCPUs (AMD EPYC).", "r²SCAN single point, 234 runs: from 19 s (18 atoms, 18 k-points) to 96 s (18 atoms, 24 k-points) on 4 vCPUs (Intel Xeon), summing to 2.4 h.", "r²SCAN single point, 14 runs: from 11 s to 34 s (both of those: 30 atoms, 16 k-points) on 16 vCPUs (Intel Xeon), summing to 4.0 min.", "r²SCAN DFPT permittivity and Born charges with their ground state (6 atoms, 324 k-points, 900-point k-mesh for the density and further k-points of its own for the field's response): 89 s on 16 vCPUs (Intel Xeon).", "phono3py and FourPhonon, phonon Boltzmann transport with three-phonon scattering and randomly sampled four-phonon processes, after a fit of force constants to given forces (6 atoms, 2,178 three-phonon q-points): 8.0 min on 16 vCPUs (AMD EPYC).", "Together these used 13 vCPU-hours."]}}